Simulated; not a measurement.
{"formula": "YCuSi", "space_group": "P6_3/mmc", "property": "core-level binding energy in X-ray photoemission", "of": {"line": "Y 3d5/2"}, "method": {"name": "HSE06 without the valence electrons' spin–orbit coupling, with a core electron lifted to the Fermi level on one atom in a supercell of 54 atoms, and the valence electrons relaxed (ΔSCF)", "program": "our DFT code", "known_error": "In our tests without moments, this calculation in HSE06 put 15 measured lines of elements past Ti too low by 0.4 to 2.8 eV, so only differences between one element's crystals should be set against measurements."}, "notes": ["The energies are the calculation's own, with no measured line to set their scale. In the supercell, our DFT code's search for a lower state of the electrons was off. Satellites, vibrations and surfaces are left out."], "values": {"binding_energy_from_the_fermi_level_eV": 155.18, "counted_from": "the Fermi level"}, "structure": {"cell": {"a": 4.098, "c": 7.679}, "sites": [["Y", "2a", 0, 0, 0], ["Cu", "2c", "1/3", "2/3", 0.25], ["Si", "2d", "1/3", "2/3", 0.75]], "relaxed_in": "r²SCAN", "starting_structure": "a measured one from the Crystallography Open Database"}, "ground_state": {"method": "r²SCAN", "program": "our DFT code", "energy_above_hull_meV_per_atom": 0, "magnetic_order": "none"}, "notes_on_the_results": {"notes": ["The same calculation in plain r²SCAN gives 156.45 eV. Part of that difference is the core's own, and alike in all of the element's crystals.", "The remaining notes are on the crystal's structure and ground state.", "An estimate puts this formula's other structure higher. It rests on a stored DFT result in ABINIT's r²SCAN, shifted by a fit to the scale of our DFT code's r²SCAN. Only the shift depends on a structure that a learned potential relaxed."]}, "run_times": {"this_property": ["Our DFT code, HSE06 single point (6 atoms, 216 k-points): 4.3 min on 16 vCPUs (Intel Xeon).", "Our DFT code, HSE06 ΔSCF core-level binding energy from a ground state and a spin-polarised core-hole run (54 atoms, 24 k-points): 99 min on 32 vCPUs (Intel Xeon).", "Our DFT code, r²SCAN single point (6 atoms, 216 k-points): 10 s on 4 vCPUs (Intel Xeon).", "Our DFT code, r²SCAN ΔSCF core-level binding energy from a ground state and a spin-polarised core-hole run (54 atoms, 24 k-points): 4.1 min on 16 vCPUs (Intel Xeon).", "Together these used 55 vCPU-hours."]}}